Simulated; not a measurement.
{"formula": "Ca7NbSi4O17F", "space_group": "Pc", "property": "Pockels effect", "method": {"name": "r²SCAN perturbation theory for χ⁽²⁾, the Raman tensors, the Born charges and the vibrations at Γ, in a clamped cell at 0 K and at low optical frequency", "program": "The DFT code, with our own scripts for combining those by Veithen, Gonze and Ghosez's formula", "known_error": "In our tests on ten bulk crystals with gaps over 1.5 eV in r²SCAN, a main entry was typically 16% from the measured one and 0.6 to 1.3 times it, but three or four times off against films of AlN and GaN, and other entries were rougher."}, "notes": ["r is in Voigt's notation, with x along a, y along b and z normal to both. Symmetry gives the entries that aren't listed, and all change sign in the inverted crystal.", "Each largest value is over all polarisations of the light and directions of the field. The field's sense, which isn't given, is the one that makes r positive, and its parts' signs follow that.", "A field E changes the refractive index n by −n³rE/2.", "A direction in square brackets is a lattice vector's.", "The electrons' and the ions' parts are given for the six largest entries only.", "The remaining notes are on the crystal's structure and ground state.", "In a wide-gap oxide of Ti, V, Nb, Ta, Mo or W, the gap in r²SCAN is typically 0 to 15% below the measured edge of absorption, by our tests."], "structure": {"cell": {"a": 7.382, "b": 10.436, "c": 10.824, "beta": 109.7}, "sites": [["Ca", "2a", 0, 0.1197, 0], ["Ca", "2a", 0.1358, 0.3345, 0.7345], ["Ca", "2a", 0.2054, 0.1479, 0.3773], ["Ca", "2a", 0.3299, 0.3643, 0.152], ["Ca", "2a", 0.5132, 0.1294, 0.9783], ["Ca", "2a", 0.647, 0.3466, 0.7478], ["Ca", "2a", 0.7135, 0.1677, 0.3908], ["Nb", "2a", 0.8258, 0.3603, 0.1271], ["Si", "2a", 0.0321, 0.4321, 0.4495], ["Si", "2a", 0.3347, 0.0535, 0.6924], ["Si", "2a", 0.4492, 0.4458, 0.4323], ["Si", "2a", 0.8959, 0.0581, 0.7018], ["O", "2a", 0.0158, 0.2805, 0.4687], ["O", "2a", 0.0565, 0.2629, 0.1862], ["O", "2a", 0.1131, 0.0306, 0.6942], ["O", "2a", 0.2602, 0.4733, 0.4776], ["O", "2a", 0.3155, 0.002, 0.5481], ["O", "2a", 0.3912, 0.2021, 0.727], ["O", "2a", 0.4181, 0.4694, 0.8011], ["O", "2a", 0.4561, 0.0348, 0.3138], ["O", "2a", 0.4541, 0.2974, 0.3941], ["O", "2a", 0.6244, 0.4877, 0.5627], ["O", "2a", 0.6418, 0.271, 0.1788], ["O", "2a", 0.7518, 0.2797, 0.9635], ["O", "2a", 0.7622, 0.0058, 0.5608], ["O", "2a", 0.8745, 0.2091, 0.7253], ["O", "2a", 0.9067, 0.4871, 0.3052], ["O", "2a", 0.9031, 0.0236, 0.3302], ["O", "2a", 1.0053, 0.4953, 0.0756], ["F", "2a", 0.233, 0.2528, 0.9564]], "relaxed_in": "r²SCAN", "starting_structure": "a measured one from the Crystallography Open Database"}, "values": {"largest_r_pm_per_V": 1.87, "largest_n3r_pm_per_V": 9.68, "largest_n3r_over_the_permittivity_along_the_field_pm_per_V": 0.73, "of_the_largest_r": {"light_polarised": "along [1 0 −1]", "field": "at θ = 77° from z and φ = 180° from x", "electrons_part_pm_per_V": 0.06, "ions_part_pm_per_V": 1.81, "clamped_permittivity_along_the_field": 13.2, "vibrations_that_give_most": [{"frequency_cm-1": 67, "part_pm_per_V": 1.27, "kinetic_energy": "62% on O, 22% on Ca and 13% on Si"}]}, "r_pm_per_V": {"r51": 1.03, "r11": -0.91, "r31": -0.65, "r53": -0.32, "r21": -0.24, "r23": -0.24, "r33": 0.11, "r13": 0.09, "r42": -0.03, "r62": 0.01}, "electrons_parts_pm_per_V": {"r51": -0.03, "r11": -0.07, "r31": -0.07, "r53": -0.07, "r21": -0.05, "r23": 0.07}, "ions_parts_pm_per_V": {"r51": 1.06, "r11": -0.84, "r31": -0.58, "r53": -0.25, "r21": -0.19, "r23": -0.31}, "refractive_indices_for_light_polarised": {"along b": 1.719, "at θ = 15° from z and φ = 180° from x": 1.728, "at θ = 75° from z and φ = 0° from x": 1.737}}, "ground_state": {"method": "r²SCAN", "program": "dft", "energy_above_hull_meV_per_atom": 0, "magnetic_order": "none"}, "notes_on_the_results": {"notes": ["The electrons' response keeps r²SCAN's own gap, which is about 4.4 eV on its k-mesh, though a mesh can miss the band edges. The cell is clamped, as above its acoustic resonances, so the part that a piezoelectric strain adds is left out.", "An assumed error of 0.06 eV/Å² in the force constants could change the largest r by about 0.26 pm/V.", "The product n³r is largest for about the same light and field as r.", "The ratio of n³r to the clamped permittivity along the field is largest for about the same light and field as r."]}, "run_times": {"this_property": ["r²SCAN DFPT Raman tensors and χ⁽²⁾ with their ground state (60 atoms, 4 k-points, 8-point k-mesh for the density and further k-points of its own for the field's response): 9.8 min on 16 vCPUs (Intel Xeon).", "r²SCAN DFPT Γ-point phonons, permittivity and Born charges with their ground state (60 atoms, 20 k-points, further k-points of its own for the field's response): 9.6 min on 16 vCPUs (AMD EPYC).", "Together these used 5.2 vCPU-hours."]}}